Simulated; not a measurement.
{"formula": "IrZn", "space_group": "C2/m", "property": "orbital make-up of the electronic states", "method": {"name": "r²SCAN, with Löwdin's projections of the states", "program": "our DFT code", "known_error": "In our tests on 61 crystals, our DFT code and VASP agreed within 0.05 eV on a centre and 1 point on a share nine times in ten, but another choice of orbitals often changes a share by 10 to 60% of itself, and typically moves a centre by 0.1 eV, or by 0.3 for an early metal's d and 0.7 for a metal's p."}, "notes": ["Our DFT code projects the states on free atoms' orbitals, made orthogonal by Löwdin's method, and our own script averages over energy, so counts and shares are approximate.", "A shell's centre is the mean energy of the middle 80% of its filled states, over all its element's atoms, and its marks are the means around their 10% and 90% points. Its count includes its share of the bonds, so a formally empty shell has one too.", "In our tests against measurement (in arXiv:1505.05245 and arXiv:2007.11150), r²SCAN put the d states of Zn and Cd 1.6 to 3.2 eV too high.", "Energies are from the Fermi level, and states are counted down to −12 eV, or −17 for Zn 3d. A shell may have gaps between its marks, so its centre is a mean and needn't be a level. Weight in a distant band can pull a mark far out, and the centre too.", "Densities of states are of both spins, and are converged to about 5%, except beside narrow peaks and in dips. Those at the Fermi level are averaged over about 0.1 eV, so beside a steep edge they take in its tail.", "The rest of the states lies in shells that aren't named, such as most elements' outer s, or in no orbital, as between the atoms. Most metals' empty p shells aren't projected on, so their neighbours' counts and shares take in part of that weight.", "These states are calculated without spin–orbit coupling, which would split Ir 5d."], "values": {"filled_shells": {"Ir 5d": {"electrons_per_atom": 8.3, "centre_eV": -2.96, "lower_mark_eV": -6.0, "upper_mark_eV": -0.8}, "Zn 3d": {"electrons_per_atom": 10.0, "centre_eV": -7.33, "lower_mark_eV": -7.9, "upper_mark_eV": -6.3}}, "states_at_the_fermi_level_per_eV_per_atom": 0.26, "mean_states_per_eV_per_atom_in_ranges_from_the_fermi_level": {"−1.5 to 0 eV": 0.77, "−0.3 to 0 eV": 0.31, "0 to 0.3 eV": 0.27, "0 to 1.5 eV": 0.42}, "shares_at_the_fermi_level_percent": {"Ir 5d": 65, "Zn 3d": 2, "the rest": 32}, "states_at_the_fermi_level_per_eV_per_atom_of_its_element": {"Ir 5d": 0.34, "Zn 3d": 0.01}}, "structure": {"cell": {"a": 9.66, "b": 2.777, "c": 4.511, "beta": 113.46}, "sites": [["Ir", "4i", 0.135, 0, 0.2948], ["Zn", "4i", 0.3864, 0, 0.2119]], "relaxed_in": "r²SCAN", "starting_structure": "a calculated one from the Open Quantum Materials Database"}, "ground_state": {"method": "r²SCAN", "program": "our DFT code", "energy_above_hull_meV_per_atom": 0, "magnetic_order": "none"}, "notes_on_the_results": {"notes": ["Within 1.5 eV of the Fermi level the density of states, per eV and atom and averaged over about 0.1 eV, is highest (1.00) at −0.90 eV. Within 1.5 eV of the Fermi level it is lowest (0.25) at +0.05 eV."]}, "run_times": {"this_property": ["Our DFT code, r²SCAN single point with density of states (4 atoms, 1,521 k-points, 10,000-point k-mesh for the density of states): 30 s on 16 vCPUs (AMD EPYC)."]}}